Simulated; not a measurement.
{"formula": "Ta4GaC2P", "space_group": "P-6m2", "property": "plasma frequency and Fermi velocity", "method": {"name": "r²SCAN", "program": "The DFT code and BoltzTraP2 26.3.1", "known_error": "In our tests on 28 metals, its plasma frequencies missed the measured ones by 13% in the median and were mostly too high, most of all in the magnets Fe and FeSn, at 1.7 and 2.6 times the measured."}, "notes": ["BoltzTraP2 interpolated the bands from 176 irreducible k-points. The sums over the Fermi surface are at 300 K, without spin–orbit coupling. The plasma frequency is Drude's, unscreened. All electrons are taken to have one mean free path λ, which isn't calculated. Correlations that make electrons heavier are left out."], "structure": {"cell": {"a": 3.222, "c": 12.337}, "sites": [["Ta", "2g", 0, 0, 0.3594], ["Ta", "2h", "1/3", "2/3", 0.1695], ["Ga", "1a", 0, 0, 0], ["C", "2i", "2/3", "1/3", 0.2614], ["P", "1d", "1/3", "2/3", 0.5]], "relaxed_in": "r²SCAN", "starting_structure": "a calculated one from the Open Quantum Materials Database"}, "values": {"plasma_frequency_eV": 4.75, "rms_fermi_velocity_1e5_m_per_s": 6.25, "resistivity_times_mean_free_path_1e-16_ohm_m2": 14.4, "lowest_plasma_frequency_eV": 2.82, "highest_plasma_frequency_eV": 5.46, "resistivity_times_mean_free_path_along_best_axis_1e-16_ohm_m2": 11.2, "resistivity_times_mean_free_path_along_worst_axis_1e-16_ohm_m2": 34.7}, "ground_state": {"method": "r²SCAN", "program": "dft", "energy_above_hull_meV_per_atom": 37, "magnetic_order": "none"}, "notes_on_the_results": {"notes": ["The plasma frequency is 5.46 eV in the ab plane and 2.82 along c, with a root mean square of 4.75. On their own k-mesh, these sums have 0.31 states per eV and atom at the Fermi level.", "The resistivity times λ is 11.2 × 10⁻¹⁶ Ω m² in the ab plane and 34.7 along c, with a harmonic mean of 14.4."]}, "run_times": {"this_property": ["r²SCAN single point with band energies, 2 runs (8 atoms, 576 k-points): 15 s (bands at 72 k-points) and 20 s (bands at 176 k-points) on 4 vCPUs (AMD EPYC).", "r²SCAN single point with band energies (8 atoms, 576 k-points, bands at 320 k-points): 17 s on 16 vCPUs (AMD EPYC).", "BoltzTraP2, band interpolation and Boltzmann transport, 2 runs (8 atoms, 4 bands): 5 s (72 irreducible k-points) and 5 s (176 irreducible k-points) on 4 vCPUs (AMD EPYC).", "Together these used 7.5 vCPU-minutes."]}}